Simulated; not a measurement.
{"formula": "Fe3Si", "space_group": "Fm-3m", "property": "dilute substitutional solute", "of": {"solute": "La"}, "method": {"name": "r²SCAN supercell, relaxed in a fixed cell and corrected for its strain", "program": "dft", "known_error": "In pure non-magnetic metals, plain r²SCAN missed 22 measured heats of solution by 0.13 eV on average and up to 0.5, 32 changes of volume by 0.6 Å³ and up to 3.8, with transition metals' the worst, and 18 bindings with a vacancy by 0.07 eV and up to 0.2, and all three heats at saturation were 0.3 to 0.7 eV too high; no compound was checked; no magnet was checked in this functional."}, "notes": ["One atom of La took the place of one of Fe or Si in a ferromagnetic supercell of 64 atoms that repeats every 9.7 Å, and the atoms were relaxed in the fixed cell. Each of three unlike sites was calculated.", "An element's sites are numbered in the order in which the structure lists them.", "The remaining notes are on the crystal's structure and ground state.", "A real form can lie above another if it is made at high pressure or temperature. DFT can also misrank two forms, as r²SCAN puts rutile above anatase, and hcp Co above bcc.", "r²SCAN puts the magnetic metals Cr, Fe and Co too low in energy beside many of their compounds, so one that has been made can seem unstable, most of all where that element is among its competing phases.", "r²SCAN can give a metal moments that are too large, or that the real one lacks, and can choose the wrong order."], "values": {"replaces": "Fe", "site": ["Fe", "4a", 0, 0, 0], "heat_of_solution_from_its_element_eV": 4.03, "chemical_potential_of_the_replaced_atom_for_that_heat_from_its_element_eV": -0.13, "heat_of_solution_at_saturation_eV": 5.39, "change_of_volume_Å3_per_solute_atom": 14.3, "solute_moment_μB": -0.1}, "structure": {"cell": {"a": 5.621}, "sites": [["Fe", "4a", 0, 0, 0], ["Fe", "8c", 0.25, 0.25, 0.25], ["Si", "4b", 0.5, 0.5, 0.5]], "relaxed_in": "r²SCAN", "starting_structure": "a measured one from the Crystallography Open Database"}, "ground_state": {"method": "r²SCAN", "program": "dft", "energy_above_hull_meV_per_atom": 15, "magnetic_order": "ferromagnetic"}, "notes_on_the_results": {"notes": ["Its heat of solution on Fe1 is 4.03 eV, counted from double hcp La (space group P6_3/mmc). That is for the growth of the host that favours the solute most, with a chemical potential, counted from the element at 0 K, of −0.13 eV for Fe, in equilibrium with solid Fe₅Si₃ from the Materials Project. The heat would be 4.26 eV on Si and 4.57 eV on Fe2, in the growth that favours each. So those differences needn't be site preferences. The La prefers the site of Fe1 to that of Si by 0.43 eV where the host is grown poorest in Fe, and the site of Fe1 to that of Si by 0.17 eV where it is poorest in Si. At saturation the heat on Fe1 is 5.39 eV, with chemical potentials, counted from the elements at 0 K, of −1.30 eV for La and −0.06 eV for Fe, in equilibrium with solid Fe₅Si from Alexandria and solid LaFe₃Si₂ from Alexandria. That heat depends on how stable solid Fe₅Si and solid LaFe₃Si₂ really are, for which only a predicted structure was used. The higher the heat at saturation, the less dissolves.", "With the La on Fe1, relaxing moves the nearest atoms: 8 Fe by 0.06 Å outwards; 6 Si by 0.12 Å outwards. The La stays on the site, and as nearest neighbours has 8 Fe at 2.49 Å and 6 Si at 2.93 Å. By the cell's stress and the host's bulk modulus, each atom of La would swell the crystal by 14.3 Å³, or 129% of a mean atom's volume. For the fixed cell's strain, 0.10 eV has been taken off its energy there. For a large misfit, larger cells changed the heats by up to 0.2 eV in our three tests, and may change them by more. The La has a moment of 0.14 μB, against the host's. It changes the crystal's net moment by −6.39 μB.", "On Si the La would change the volume by +16.7 Å³, has a moment of 0.14 μB against the host's, and has 14 Fe at 2.51 to 2.92 Å. On Fe2 it would change the volume by +23.3 Å³, has next to no moment, and has 10 Fe at 2.55 to 2.82 Å and 4 Si at 2.77 Å.", "No site between the atoms was calculated. Each cell was relaxed again after the La had been pushed 0.3 Å off its place, so that no symmetry could hold it. That gained no more than 0.02 eV. A lower form may still have been missed. Zero-point motion and the entropy of vibrations are left out.", "The remaining notes are on the crystal's structure and ground state.", "The crystal lies 15 meV per atom above another structure of this formula, one from our own calculations in space group Pm-3n."]}, "run_times": {"this_property": ["Choice of a supercell: 3 s on 16 vCPUs (AMD EPYC).", "r²SCAN single point, 3 runs (4 atoms, 3,456 k-points, spin-polarised): 7 to 11 s each on 4 vCPUs (AMD EPYC), summing to 29 s.", "r²SCAN single point, 3 runs (64 atoms, 6×6×6 k-mesh, spin-polarised): 69 s to 1.9 min each on 16 vCPUs (AMD EPYC), summing to 4.6 min.", "r²SCAN relaxation in a fixed cell, 9 runs (64 atoms, 3×3×3 k-mesh, spin-polarised): from 26 s (4 steps) to 4.2 min (5 steps) on 16 vCPUs (AMD EPYC), summing to 13 min.", "Together these used 4.8 vCPU-hours.", "Its runs, timed or not, include those on the perfect crystal, but not any shared ones behind its elements' energies and its competing phases."]}}